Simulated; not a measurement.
{"step": "a step that breaks N9–H294, N179–Si221 and N183–H293 and forms N7–H293, N9–Si221 and N183–H294, which the search gave in place of N–H + H on an anion → bare N + H₂, in a cell of charge +1", "site": "a dangling bond on N, backed by two Si", "place": "1.8 Å into the amorphous Si₃N₄ from interface 2, the N face, (000-1), of GaN under Si₃N₄", "stack": "Si₃N₄ on the polar faces of GaN", "model": "The clean cell has 292 atoms and is 11.5 × 11.5 Å in the plane. It repeats 12 Å of GaN and 11 Å of amorphous Si₃N₄, with no vacuum. In the plane the GaN has r²SCAN's lattice constant (a = 3.184 Å). The film is one small network of about 3.0 g/cm³, which stands in for the glass. 10% of its atoms are H, which its band edges and permittivity leave out. Interface 1 has 13 Ga–N bonds to the film. Interface 2 has seven N–Si bonds to the film, with three threefold N atoms left unbonded to it. Both faces' bonding was chosen by counting electrons, to fill every bond and to offset the crystal's polarisation. In r²SCAN the highest filled level, which lies mostly on N in the film, is 0.4 eV over the channel's valence edge. The cell has one twofold N atom, five fourfold N atoms and one fivefold Si atom. The cell is one of 48 networks that were annealed by switching bonds under a model of springs, with 21 H atoms on chosen sorts of site. The learned potential PET-MAD relaxed the lowest, and r²SCAN chose among eight for a low energy, a clean gap, a small field in the channel and a usual density. The cell was aged until 47 anneals and pushes with PET-MAD proposed nothing that r²SCAN put 0.01 eV lower. r²SCAN then relaxed its atoms and its period. A real interface has many local structures, and this is only one.", "method": "Plane-wave PAW DFT in our DFT code, with waves that fade out about a cutoff of 510 eV and end at 561, the one k-point (¼, ¼, ¼) and 0.01 eV of Gaussian smearing. A model of springs sketched routes for this step, with its possible partners and the sides from which they meet. PET-MAD and another learned potential followed those, and proposed 4 routes. The meta-GGA r²SCAN took a single point at each one's top, and relaxed the ends of each, with all atoms free in a fixed lattice. It ran a climbing-image nudged elastic band of five inner images on 1 of them. The screened hybrid HSE06 then relaxed that route's ends and band again. The values in the double range-separated hybrid HISS are single points on HSE06's structures. A charge's periodic images are removed by this study's own solution of Komsa and Pasquarello's model for layered dielectrics. A band edge is the bulk's in the same functional, lined up by the potential in its layer. Every functional's start, top and end were solved with a search for lower electronic states. This is one step at one site of one model, and another mechanism can be lower. The energies have no vibrations, tunnelling or temperature.", "known_errors": "Against 10 measured activation energies of H₂'s reaction with dangling bonds and of the H's loss, with zero-point terms, HSE06 was 0.35 eV off on average (16% of their size). That missed our marks, but beat predicting no change between like cases. The others' mean misses were: HISS 0.36 eV (17%), r²SCAN 0.39 eV (18%). At the Si and Ge of a channel, its barriers counted from H₂ in the gas were on average 0.33 eV too low (21%), and its energies to free an H atom 0.48 eV too high (18%). Some of the measured barriers count from H₂ dissolved in the oxide, which could move that first error by 0.1 eV (6%) either way. Those are all in Si, SiGe, SiC or SiO₂, and no other material's, passivant's or step's energy was checked. This stack's HSE06 barrier for holes from amorphous Si₃N₄ into GaN, at its (0001) face, is 0.10 eV (23%) over the median of 4 laboratories' measurements, which span 1.6 eV. This stack's HSE06 barrier for holes from GaN into amorphous Si₃N₄, at its (000-1) face, is 0.51 eV (11% of the latter layer's calculated gap) under the median of 2 laboratories' measurements. At the nitride's K centre (a dangling bond on Si with three N behind it), HSE06 had the neutral's spin on that Si, as measured, at 6 of 6 sites, and the measured negative U at 2 of 6 sites (with no value at 1). The mean of its two levels was 1.22 eV too low (27% of the gap). This is no independent check. In 162 cases drawn at random, a wider search from another seed found a top over 0.1 eV lower in r²SCAN for 11, by up to 1.05 eV (65% of its barrier). In 124 cases, VASP's r²SCAN barrier on the same structures differed by 0.01 eV on average (0.9%). A site alone was relaxed once from the clean stack's structure, with no search for lower forms. ", "notes": ["The path was begun for the named step, so a more direct one between these ends can be much lower.", "In HSE06 and r²SCAN the step between the relaxed ends differs from its name, as N179–Si221 also breaks, N7–H293 also forms and H293–H294 is parted at both ends.", "In HSE06 the path passes a well of at least 1.37 eV, so it is more than one step, and only one of its tops was climbed.", "In r²SCAN the path passes a well of at least 0.91 eV, so it is more than one step, and only one of its tops was climbed."], "conventions": "The reaction energy is the end's less the start's. Each is this route's own local minimum, with the reactants or the products side by side, and their lowest form can lie well under it. Atoms keep their numbers in the clean stack, but for added ones and the site's own H, which follow those, and z runs across the layers. Each near atom is given in one periodic image, so a bond may cross the cell's edge. An IAO charge is an atom's charge in our DFT code's intrinsic atomic orbitals. This thin cell's gap is wider than the bulk's, so it can hold a carrier on atoms that it would leave in a thick layer.", "bonds_in_HSE06": {"broken": ["N9–H294", "N179–Si221", "N183–H293"], "formed": ["N7–H293", "N9–Si221", "N183–H294"]}, "barrier_eV": {"HSE06": 1.75, "HISS": 2.03, "r²SCAN": 1.64}, "reverse_barrier_eV": {"HSE06": 2.68, "HISS": 2.81, "r²SCAN": 2.62}, "reaction_energy_eV": {"HSE06": -0.93, "HISS": -0.78, "r²SCAN": -0.99}, "eV over the neutral dangling bond alone, H₂ in the gas and a hole at the valence edge of GaN": {"start": {"HSE06": -4.84, "HISS": -5.47, "r²SCAN": -3.98}, "top": {"HSE06": -3.09, "HISS": -3.44, "r²SCAN": -2.34}, "end": {"HSE06": -5.77, "HISS": -6.25, "r²SCAN": -4.96}}, "agreement_of_the_functionals": {"spread_of_the_barrier": "0.39 eV, or 22% of HSE06's barrier", "all_give_the_reaction_energy_one_sign": true}, "paths": {"HSE06": {"distance_along_it_angstrom": [0.0, 1.89, 3.34, 4.42, 5.86, 7.41, 8.97], "uncorrected_energy_eV": [0.0, 1.72, 0.08, 0.49, 1.45, -0.62, -0.95], "lengths_angstrom": {"N7–H293": [2.69, 2.83, 3.42, 2.86, 1.34, 1.02, 1.02], "N9–Si221": [3.49, 1.98, 1.84, 1.84, 1.89, 1.92, 1.9], "N9–H294": [1.02, 1.24, 2.49, 2.19, 2.06, 2.51, 3.48], "N179–Si221": [2.0, 3.36, 3.52, 3.53, 3.53, 3.51, 3.49], "N183–H293": [1.03, 1.03, 1.04, 1.03, 1.5, 2.82, 2.76], "N183–H294": [2.31, 1.42, 1.04, 1.02, 1.02, 1.02, 1.03], "H293–H294": [2.48, 1.95, 1.58, 1.57, 1.69, 1.91, 2.42]}}, "r²SCAN": {"distance_along_it_angstrom": [0.0, 1.63, 2.24, 3.94, 5.87, 7.43, 9.4], "uncorrected_energy_eV": [0.0, 1.41, 1.61, -0.05, 0.86, -0.5, -1.0], "lengths_angstrom": {"N7–H293": [2.64, 2.67, 2.81, 3.53, 2.2, 1.03, 1.02], "N9–Si221": [3.47, 2.13, 2.0, 1.84, 1.86, 1.94, 1.9], "N9–H294": [1.02, 1.04, 1.25, 2.63, 2.05, 2.26, 3.48], "N179–Si221": [2.03, 3.28, 3.35, 3.51, 3.52, 3.51, 3.48], "N183–H293": [1.03, 1.03, 1.03, 1.04, 1.05, 2.68, 2.74], "N183–H294": [2.3, 1.98, 1.43, 1.04, 1.02, 1.02, 1.03], "H293–H294": [2.47, 2.27, 1.95, 1.59, 1.54, 2.04, 2.41]}}}, "hydrogen's_vibrations_in_r²SCAN": {"moving_atoms_with_all_others_held": ["H293", "H294"], "harmonic_modes_per_cm": {"start": [561, 891, 953, 1254, 3214, 3344], "top": ["1146i", 527, 1152, 1215, 1634, 3206], "end": [503, 915, 970, 1197, 3181, 3304]}, "zero_point_energy_to_add_eV": {"barrier": {"H": -0.154, "D": -0.109}, "reverse_barrier": {"H": -0.145, "D": -0.102}, "reaction_energy": {"H": -0.009, "D": -0.006}}}, "rates": {"about": "Estimates as (kT/h) exp(−barrier/kT), with any zero-point term above, and with no entropy or tunnelling. They are for atoms that already lie as at that end, so the supply of a reactant isn't in them. A barrier under 0.15 eV has none, nor has a path with no top between its ends, or an end that is held or that lies over a dip. The isotope ratio is from the harmonic partition functions of the modes above. An error of 0.1 eV is a factor of 18 at 125 °C, and of 6 at 400 °C.", "forward at 125 °C": {"log10_per_second": {"HSE06": -7.3, "HISS": -10.8, "r²SCAN": -5.9}, "spread_in_decades": 4.9, "rate_over_that_with_D_for_every_moving_H": 4.0}, "forward at 400 °C": {"log10_per_second": {"HSE06": 1.2, "HISS": -0.9, "r²SCAN": 2.0}, "spread_in_decades": 2.9, "rate_over_that_with_D_for_every_moving_H": 2.4}, "reverse at 125 °C": {"log10_per_second": {"HSE06": -19.2, "HISS": -20.8, "r²SCAN": -18.4}, "spread_in_decades": 2.4, "rate_over_that_with_D_for_every_moving_H": 3.7}, "reverse at 400 °C": {"log10_per_second": {"HSE06": -5.8, "HISS": -6.8, "r²SCAN": -5.4}, "spread_in_decades": 1.4, "rate_over_that_with_D_for_every_moving_H": 2.3}}, "electrons_in_HSE06": {"gap of GaN, eV": 3.21, "start": {"iao_charges": {"H293": 0.33, "H294": 0.29, "N183": -0.98, "N9": -0.82}}, "top": {"iao_charges": {"H293": 0.34, "H294": 0.32, "N183": -0.92, "N9": -0.89}}, "end": {"iao_charges": {"H293": 0.31, "H294": 0.31, "N183": -1.02, "N9": -0.86}}}, "ends_in_HSE06": {"start": [{"atom": "H293", "bonds_angstrom": {"N183": 1.026}}, {"atom": "H294", "bonds_angstrom": {"N9": 1.016}}, {"atom": "N183", "bonds_angstrom": {"H293": 1.026, "Si221": 1.769, "Si204": 1.887}, "bond_angles_degrees": [102.6, 106.6, 149.7]}, {"atom": "N9", "bonds_angstrom": {"H294": 1.016, "Ga30": 1.934, "Ga25": 1.948, "Ga16": 1.95}, "bond_angles_degrees": [102.8, 105.7, 109.3, 109.5, 112.7, 115.9]}], "end": [{"atom": "H293", "bonds_angstrom": {"N7": 1.02}}, {"atom": "H294", "bonds_angstrom": {"N183": 1.027}}, {"atom": "N183", "bonds_angstrom": {"H294": 1.027, "Si221": 1.775, "Si204": 1.821}, "bond_angles_degrees": [105.3, 109.5, 144.3]}, {"atom": "N9", "bonds_angstrom": {"Si221": 1.898, "Ga30": 2.007, "Ga16": 2.02, "Ga25": 2.035}, "bond_angles_degrees": [101.2, 102.2, 103.4, 107.2, 116.3, 124.0]}]}, "near_atoms_in_HSE06_angstrom": {"start": {"H294": [0.9, 0.42, 0.24], "N9": [0.94, 0.52, 1.25], "N183": [-0.35, 0.0, -1.65], "Si221": [0.85, 1.2, -2.17], "H293": [-1.11, 0.52, -1.2], "Ga30": [0.52, -1.26, 1.87], "H161": [-1.29, -1.92, 0.37], "Ga25": [-0.44, 1.82, 1.7], "N7": [-2.14, 1.28, 1.16], "Si204": [-1.05, -1.75, -1.75], "H162": [1.7, -2.49, 0.17], "N244": [1.26, 2.59, -1.22], "Ga19": [-2.58, -0.43, 1.79], "N251": [2.31, 0.51, -2.75], "Ga16": [2.76, 0.98, 1.79], "N173": [-0.1, -3.08, -1.32], "N263": [-2.77, -1.7, -1.23], "N45": [0.52, -1.26, 3.78], "N40": [-0.35, 1.82, 3.69], "N237": [-1.68, -2.15, -3.32], "N282": [0.66, -1.26, -4.19], "N248": [-1.48, 3.89, -1.43], "Ga54": [0.96, 0.55, 4.38], "N235": [-2.37, 2.06, -3.25], "Ga20": [-3.45, 2.47, 1.75], "N31": [2.71, 1.04, 3.74], "N249": [-4.71, 0.49, -1.14], "N179": [0.71, 1.7, -4.1], "Si223": [-2.9, 0.85, -4.48]}, "top, those over 0.1 Å from the start": {"H294": [0.0, 0.0, 0.0], "N9": [0.92, 0.48, 0.68], "N183": [-0.43, -0.15, -1.35], "Si221": [1.07, 0.9, -1.25], "H293": [-1.25, 0.46, -1.42], "Ga30": [0.56, -1.29, 1.74], "H161": [-1.41, -1.91, 0.37], "Ga25": [-0.42, 1.85, 1.61], "Si204": [-1.13, -1.88, -1.68], "H162": [1.78, -2.55, 0.12], "N244": [1.33, 2.61, -1.11], "N251": [2.21, 0.52, -2.54], "N173": [-0.16, -3.18, -1.26], "N263": [-2.84, -1.79, -1.2], "N45": [0.55, -1.24, 3.67], "N179": [0.84, 1.76, -4.49]}, "end, those over 0.1 Å from the start": {"H294": [-1.16, 0.47, -1.93], "N9": [1.05, 0.53, 0.76], "N183": [-0.45, -0.15, -1.51], "Si221": [1.0, 0.8, -1.12], "H293": [-2.2, 1.23, 0.12], "Ga30": [0.57, -1.2, 1.65], "H161": [-1.44, -1.88, 0.34], "Ga25": [-0.28, 1.82, 1.59], "Si204": [-1.11, -1.83, -1.68], "H162": [1.8, -2.55, 0.1], "N244": [1.31, 2.57, -1.08], "N251": [2.19, 0.48, -2.47], "Ga16": [2.78, 0.98, 1.68], "N173": [-0.16, -3.17, -1.26], "N263": [-2.84, -1.79, -1.2], "N45": [0.55, -1.23, 3.62], "N40": [-0.33, 1.8, 3.57], "N179": [0.84, 1.74, -4.48]}}, "run_times": ["r²SCAN relaxation in our DFT code (292 atoms): 60 s on 16 vCPUs (AMD EPYC).", "r²SCAN single point with a search for lower states in our DFT code, 5 runs (291 to 293 atoms): 124 to 326 s each on 16 vCPUs (AMD EPYC, Intel Xeon).", "sketches of the reaction's routes from a model of springs: 4 s on 2 vCPUs (AMD EPYC).", "searches for saddles and their ends with a learned potential, and not DFT (293 atoms): 43 s on one shared H100.", "r²SCAN single point in our DFT code, 4 runs (293 atoms): 72 to 193 s each on 16 vCPUs (AMD EPYC, AMD EPYC 9755, Intel Xeon).", "r²SCAN relaxation of a reaction's end in our DFT code, 11 runs (291 to 293 atoms): 115 to 438 s each on 16 vCPUs (AMD EPYC, Intel Xeon).", "search of the reaction's routes with the learned potential PET-MAD (293 atoms): 1,699 s on 16 vCPUs (AMD EPYC).", "r²SCAN elastic band in our DFT code (293 atoms): 3,867 s on 16 vCPUs (Intel Xeon).", "HSE06 relaxation in our DFT code (292 atoms): 520 s on 16 vCPUs (AMD EPYC).", "HSE06 single point with a search for lower states in our DFT code (292 atoms): 599 s on 32 vCPUs (AMD EPYC).", "HSE06 relaxation of a reaction's end in our DFT code, 2 runs (293 atoms): 698 to 967 s each on 16 vCPUs (AMD EPYC 9755, Intel Xeon).", "HSE06 elastic band in our DFT code (293 atoms): 124 s on one H100.", "HSE06 single point with a search for lower states in our DFT code, 4 runs (291 to 293 atoms): 39 to 53 s each on one H100.", "HSE06 relaxation of a reaction's end in our DFT code (291 atoms): 34 s on one H100.", "HISS single point with a search for lower states in our DFT code, 4 runs (291 to 293 atoms): 52 to 83 s each on one H100.", "HISS single point with a search for lower states in our DFT code (292 atoms): 620 s on 32 vCPUs (AMD EPYC).", "r²SCAN displacements of hydrogen in our DFT code, 3 runs (293 atoms): 818 to 1,596 s each on 16 vCPUs (Intel Xeon)."]}